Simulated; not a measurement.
{"formula": "Rb2Ag2SrBr6", "space_group": "C2/m", "property": "band gap", "method": {"name": "HSE06, without phonons or spin–orbit coupling, but for the values that name the coupling", "program": "dft", "known_error": "In our tests on 80 compounds of Cu or Ag, HSE06 missed the measured gap by 0.35 eV on average, and was usually too narrow."}, "notes": ["Coordinates of k are in the reciprocal axes of the conventional cell."], "structure": {"cell": {"a": 14.615, "b": 7.857, "c": 7.72, "beta": 118.89}, "sites": [["Rb", "4i", 0.2434, 0, 0.6923], ["Ag", "4i", 0.4295, 0, 0.2965], ["Sr", "2a", 0, 0, 0], ["Br", "4i", 0.2291, 0, 0.1177], ["Br", "8j", 0.064, 0.2567, 0.3277]], "relaxed_in": "r²SCAN+rVV10", "starting_structure": "a calculated one from the Alexandria database"}, "values": {"band_gap_eV": 3.78, "gap_type": "indirect", "valence_top_at": "zone-boundary point k = (0, 0, 0.5)", "conduction_bottom_at": "Γ", "least_direct_gap_eV": 3.93, "least_direct_gap_at": "Γ", "band_gap_with_spin_orbit_eV": 3.77}, "ground_state": {"method": "r²SCAN+rVV10", "program": "dft", "energy_above_hull_meV_per_atom": 80, "band_gap_eV": 3.0, "magnetic_order": "none"}, "notes_on_the_results": {"notes": ["The gap with spin–orbit coupling is HSE06's, less the 0.01 eV that the coupling takes from the gap in r²SCAN on this structure."]}, "run_times": {"this_property": ["HSE06 single point with band energies (11 atoms, 3×3×3 k-mesh, bands at 5 k-points): 27 s on 16 vCPUs (Intel Xeon).", "r²SCAN single point, 2 runs (11 atoms): 12 s (3×3×3 k-mesh) and 34 s (120 k-points) on 4 vCPUs (Intel Xeon).", "r²SCAN single point with band energies (11 atoms, 3×3×3 k-mesh, bands at 66 k-points): 10 s on 16 vCPUs (Intel Xeon).", "r²SCAN single point with band energies (11 atoms, 3×3×3 k-mesh, bands at 21 k-points): 17 s on 4 vCPUs (Intel Xeon).", "r²SCAN+SOC single point with band energies (11 atoms, 3×3×3 k-mesh, with a search for the band edges over many further k-points): 13 s on 16 vCPUs (Intel Xeon).", "Together these used 18 vCPU-minutes.", "Of these, the runs added for a study of the band edges with spin–orbit coupling (methods run: r²SCAN, r²SCAN+SOC) used 10 vCPU-minutes.", "A calculation may also rest on runs that weren't added for it."]}}